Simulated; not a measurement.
{"formula": "YbVO4", "space_group": "I4_1/amd", "property": "a calculation that gave no result", "of": "the optical frequencies, with the atoms that move in each", "method": {"name": "lattice dynamics at Γ, starting from the crystal as relaxed in vdW-DF-cx", "program": "VASP 6.6.1", "in_general": "The harmonic frequencies at the zone centre of the primitive cell are calculated in the ground state's own method and magnetic order, for a metal or an insulator. They leave out the longitudinal shift, anharmonicity and the rest of the zone, so they can't show that a crystal is stable. Against 15 or more crystals' measurements, r²SCAN's and HSE06's highest frequency was typically 2 or 3% off, more if soft. Our DFT code gives the force constants, or VASP the forces on displaced atoms, from which our own scripts take them. The scripts impose the crystal's symmetry and the acoustic sum rule, and find the modes."}, "notes": ["Its times may leave out other runs that it had begun."], "structure": {"origin_choice": 2, "cell": {"a": 7.063, "c": 6.228}, "sites": [["Yb", "4a", 0, 0.75, 0.125], ["V", "4b", 0, 0.25, 0.375], ["O", "16h", 0, 0.063, 0.2005]], "relaxed_in": "vdW-DF-cx", "starting_structure": "a calculated one from the Materials Project"}, "notes_on_the_results": {"notes": ["The electrons did not reach self-consistency in VASP."]}, "run_times": {"this_calculation": ["VASP, vdW-DF-cx forces in one displaced cell for Γ phonons, 4 runs (12 atoms, 576 k-points, spin-polarised): 70 min to 3.5 h each on 16 vCPUs, summing to 9.5 h.", "VASP, vdW-DF-cx forces in one displaced cell for Γ phonons, with its SCF unconverged (12 atoms, 576 k-points, spin-polarised): 5.4 h on 16 vCPUs (AMD EPYC).", "Together these used 239 vCPU-hours."]}}